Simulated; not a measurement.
{"formula": "KPdPuSe3", "space_group": "Cmcm", "property": "relaxed structure and formation energy", "method": {"name": "r²SCAN+rVV10", "program": "dft", "known_error": "On compounds of Pa to Cm in our tests, with or without rVV10, it missed over 50 measured formation enthalpies by 0.07 to 0.08 eV per atom and 147 volumes by 2.2% on average."}, "notes": ["A learned potential took the relaxation's first steps, and DFT finished it. No distortion of lower symmetry was looked for, except any that an order of spins or orbitals brings, so the crystal may be unstable against one.", "The values with spin–orbit coupling rest on a further run, with no atom moved and the spins started along c. All the others leave it out. With Pa to Cm we haven't tested the coupling's effect on the formation energy against measurement, and it can differ much between functionals and between programs.", "The hull is built from a list of measured and predicted phases of these elements, in the same method. Most of those were relaxed by a learned potential and then loosely by DFT, which in a few left the potential's cell as it was.", "In our tests the cohesive energies of 22 transition metals missed by 0.4 eV per atom on average, and a compound carries its elements' errors in proportion.", "In our tests the cohesive energies of Th to Cm missed by up to 1 eV per atom.", "The density takes Pu's mass number as 244.", "The states at the Fermi level are averaged over about 0.1 eV.", "A label such as Se1 counts that element's sites, in the structure's order.", "Our list of phases has no other structure of this formula, so none was compared.", "A partly filled 5f shell has several states in r²SCAN, and a calculation can end in one that is up to 0.1 eV per atom above the lowest, with another gap and another ranking of the magnetic orders.", "The moments on plutonium are the spins alone, without the orbital moment, which opposes the spin and is usually as large or larger. The real moments on plutonium, and their order, may be quite different, or they may vanish. With five 5f electrons plutonium's real moment is about 1 μB at most, and with six it is zero, so a larger spin here doesn't mean a larger real moment.", "Plutonium has no stable isotope, so this crystal is radioactive.", "r²SCAN puts the filled 5f levels of plutonium too high and the empty ones too low, which can close a gap.", "r²SCAN+rVV10 can give a metal moments that are too large, or that the real one lacks, and can choose the wrong order."], "structure": {"cell": {"a": 4.015, "b": 14.55, "c": 10.595}, "sites": [["K", "4c", 0, 0.251, 0.25], ["Pd", "4c", 0, 0.5345, 0.25], ["Pu", "4a", 0, 0, 0], ["Se", "4c", 0, 0.9312, 0.25], ["Se", "8f", 0, 0.3671, 0.5514]], "relaxed_in": "r²SCAN+rVV10", "before_relaxation": {"source": "a calculated one from the Alexandria database", "space_group": "Cmcm", "cell": {"a": 4.11, "b": 14.796, "c": 10.684}, "sites": [["K", "4c", 0, 0.2498, 0.25], ["Pd", "4c", 0, 0.5347, 0.25], ["Pu", "4a", 0, 0, 0], ["Se", "4c", 0, 0.9347, 0.25], ["Se", "8f", 0, 0.3729, 0.5488]]}}, "values": {"formation_energy_eV_per_atom": -1.276, "energy_above_hull_meV_per_atom": 75, "cohesive_energy_eV_per_atom": 4.14, "band_gap_eV": 0.0, "states_at_fermi_level_per_eV_per_atom": 0.42, "unenhanced_sommerfeld_coefficient_mJ_per_K2_per_mol_of_atoms": 0.98, "density_g_per_cm3": 6.72, "volume_Å3_per_atom": 25.79, "magnetic_order": "antiferromagnetic", "kind_of_order_is_decided_in_this_method": true, "net_moment_μB_per_formula_unit": 0.0, "formation_energy_with_spin_orbit_eV_per_atom": -1.278, "band_gap_with_spin_orbit_eV": 0.0, "states_at_fermi_level_with_spin_orbit_per_eV_per_atom": 0.56, "dimensions_of_bonding": 3, "is_polar": false, "nearest_neighbours_Å": {"Pd–Se": 2.51, "Pu–Se": 2.83, "K–Se": 3.3}, "neighbours": {"K": "8 Se (2 at 3.30, 4 at 3.38 and 2 at 3.61 Å)", "Pd": "4 Se (2 at 2.51 and 2 at 2.55 Å) [PdSe₄ tetrahedron]", "Pu": "6 Se (2 at 2.83 and 4 at 2.84 Å) [PuSe₆ octahedron, angles 86 to 94°]", "Se1": "2 Pd at 2.51 Å (106° apart), 2 Pu at 2.83 Å and 2 K at 3.30 Å", "Se2": "1 Pd at 2.55 Å, 2 Pu at 2.84 Å and 3 K (2 at 3.38 and 1 at 3.61 Å)"}, "shortest_distances_of_other_pairs_Å": {"Pd–Pu": 3.36, "K–Pd": 3.73}, "lowest_mixture_of_other_formulas": [{"formula": "KPuSe2", "space_group": "R-3m", "share_of_atoms": 0.667, "formation_energy_eV_per_atom": -1.837, "structure_is_from": "Alexandria"}, {"formula": "PdSe", "space_group": "P4_2/m", "share_of_atoms": 0.333, "formation_energy_eV_per_atom": -0.378, "structure_is_from": "the Materials Project"}], "energy_above_that_mixture_meV_per_atom": 75}, "notes_on_the_results": {"notes": ["Through its 4 Se, Pd shares edges with 4 Pu, and corners with 2 Pd (Pd–Se–Pd 106°). Through its 6 Se, Pu shares edges with 4 Pd and 2 Pu, and corners with 2 Pu (Pu–Se–Pu 139°). That count leaves out K.", "The formation energy is relative to bcc K, fcc Pd (ferromagnetic in r²SCAN+rVV10, unlike the real metal; the moments lower that metal by about 10 meV per Pd atom), distorted δ-Pu (not its usual form, antiferromagnetic in r²SCAN+rVV10, unlike the real metal) and trigonal Se."]}, "run_times": {"relaxation_and_ground_state": ["The learned potential PET-OMat, first guess at the structure, which DFT may not use (12 atoms): 8 s on 4 vCPUs (AMD EPYC).", "r²SCAN+rVV10 single point (12 atoms, 48 k-points, spin-polarised): 11 min on 4 vCPUs (Intel Xeon).", "r²SCAN+rVV10 single point, 13 runs (spin-polarised): from 60 s (12 atoms, 144 k-points, light settings) to 17 min (12 atoms, 288 k-points) on 16 vCPUs, summing to 72 min.", "r²SCAN+rVV10 single point (24 atoms, 144 k-points, spin-polarised): 9.1 min on 32 vCPUs (Intel Xeon).", "r²SCAN+rVV10 relaxation, with its SCF unconverged (12 atoms, 144 k-points, spin-polarised): 4.7 min on 16 vCPUs (Intel Xeon).", "r²SCAN+rVV10 relaxation (12 atoms, 144 k-points, spin-polarised, 7 steps): 21 min on 16 vCPUs (Intel Xeon).", "r²SCAN+rVV10 single point, with its SCF unconverged (12 atoms, 120 k-points, spin-polarised, light settings): 5.8 min on 16 vCPUs (Intel Xeon).", "r²SCAN+rVV10 single point with band energies (24 atoms, 144 k-points, bands at 99 k-points, spin-polarised): 10 min on 32 vCPUs (Intel Xeon).", "r²SCAN+rVV10 single point with density of states (24 atoms, 32 k-points, 256-point k-mesh for the density of states, spin-polarised): 7.3 min on 16 vCPUs (Intel Xeon).", "r²SCAN+rVV10+SOC single point with density of states (24 atoms, 32 k-points, 256-point k-mesh for the density of states): 58 min on 16 vCPUs (Intel Xeon).", "Together these used 56 vCPU-hours."]}}